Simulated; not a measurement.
{"formula": "Ba2ZnN2", "space_group": "I4/mmm", "property": "lattice thermal conductivity", "of": {"temperature_K": 600}, "method": {"name": "the phonons' Boltzmann equation with three-phonon, four-phonon and isotope scattering, and wave-like tunnelling between branches, on forces from r²SCAN", "program": "The DFT code, phono3py 4.13 and FourPhonon 1.3, with our own scripts for the force constants", "known_error": "In our tests near 300 K, some in PBEsol, crystals that were too anharmonic for this method or had imaginary modes came out at 0.3 to 4 times the measured value."}, "notes": ["Wavevectors q are in the reciprocal axes of the conventional cell."], "caution": "Some of these results are doubtful; see the notes after them.", "values": {"conductivity_W_per_m_K": null}, "structure": {"cell": {"a": 4.175, "c": 12.904}, "sites": [["Ba", "4e", 0, 0, 0.3444], ["Zn", "2a", 0, 0, 0], ["N", "4e", 0, 0, 0.1409]], "relaxed_in": "r²SCAN", "starting_structure": "a measured one from the Crystallography Open Database"}, "ground_state": {"method": "r²SCAN", "program": "dft", "energy_above_hull_meV_per_atom": 0, "magnetic_order": "none"}, "notes_on_the_results": {"notes": ["The conductivity isn't settled, since in displacements as large as thermal motion's at 600 K the cubic forces are 30.0% of the harmonic ones, and we trust force constants of the lattice at rest only up to 30%. The fitted force constants give no imaginary phonon.", "Its phonons' widths are on average 10.7% of their frequencies, where we trust this perturbation theory only up to 8%. Without four-phonon scattering, whose calculated rates are unsure once they are so high, the mean width would be 6.5%. The solution itself came to 1.45 W/(m K), as a mean over directions. That and the figures below may be far off, and count as no values. In our tests, crystals that were too anharmonic mostly came out at 0.4 to 0.9 times their measured conductivities, but CuI at 4 times. The force constants were fitted to the forces in 102 randomly displaced supercells, with Born charges found by perturbation theory with r²SCAN.", "By direction, the solution came to 1.31 W/(m K) in the plane of a and b, and 1.73 along c.", "The heat capacity is 1.78 MJ/(m³ K). In displacements as large as classical thermal motion's, the cubic forces are 30% of the harmonic ones. The strongest bonds set that figure, which says little of a loosely held atom. Over all the modes, most of which carry little heat, the phonons' widths are on average 10.7% of their frequencies, and would be 6.5% without four-phonon scattering. Four-phonon collisions make 25% of the scattering of those that carry the heat.", "Half of the heat is carried by phonons below 58 cm⁻¹, and nine tenths below 269, in a spectrum that reaches 754 and whose widest gap runs from 344 to 637. Half is carried by free paths of over 3.5 nm, in modes that hold 4.0% of the heat capacity. Half is carried by phonons that are faster than 2.2 km/s, and half by those that live longer than 1.9 ps. These medians follow whichever modes still carry the heat, so more scattering can raise them.", "By frequency, in steps of 50 cm⁻¹ from zero, the shares of the heat are 43, 28, 11, 3, 3, 6 and 3%, with 4% above 350. By branch, counted from the lowest at each wavevector, the first 6 carry 25, 19, 18, 6, 2 and 1%, and the other 9 together 28%.", "These are the 8 modes with the largest shares of the heat on this mesh of 2,890 wavevectors, each with its number of equivalent wavevectors, its frequency, speed and lifetime, and their joint share: branch 3 at q = (1/17, 0, 1/5), ×8, 29 cm⁻¹, 4.3 km/s, 12 ps, 3.1%; branch 3 at q = (1/17, 0, 0), ×4, 19 cm⁻¹, 4.0 km/s, 19 ps, 2.4%; branch 1 at q = (1/17, 1/17, 1/5), ×8, 17 cm⁻¹, 2.2 km/s, 34 ps, 2.0%; branch 3 at q = (0, 0, 1/5), ×2, 26 cm⁻¹, 5.0 km/s, 18 ps, 2.0%; branch 1 at q = (1/17, 0, 0), ×4, 7 cm⁻¹, 1.6 km/s, 100 ps, 2.0%; branch 2 at q = (1/17, 1/17, 0), ×4, 16 cm⁻¹, 2.3 km/s, 56 ps, 2.0%; branch 2 at q = (1/17, 0, 1/5), ×8, 17 cm⁻¹, 2.6 km/s, 10 ps, 1.0%; branch 1 at q = (1/17, 1/17, 0), ×4, 10 cm⁻¹, 1.5 km/s, 57 ps, 0.9%. The modes nearest Γ also stand for the longer waves that the mesh misses, so their shares, and those of the lowest frequencies, depend on the mesh. The four-phonon rates are sampled at random, so the lifetime and share of a mode that is scattered mostly that way can be far off.", "It would be 48% higher without four-phonon scattering, the same with one isotope of each element, and 1% lower by relaxation times, which treat every collision as resisting the flow. Tunnelling between modes gives 19% of it, or 0.28 W/(m K), which is left out of the shares of the heat above. Our own correction for the longest sound waves, which phono3py's mesh samples poorly, gives 6% of the conductivity. In grains of 100 nm, whose walls scatter every phonon, it is 1.29 W/(m K), or 89% as much. Of the heat in those grains, tunnelling aside, half is carried below 65 cm⁻¹ and nine tenths below 278, and the lowest three branches carry 57%. With the bulk crystal's tunnelling, the conductivity within such a grain is 1.16 W/(m K) along a, 1.16 along b and 1.56 along c. Tunnelling isn't calculated again for the mean values without four-phonon scattering, with one isotope of each element and in grains, but is held at 0.28 W/(m K).", "By the fitted force constants, the lowest optical mode at Γ is 80 cm⁻¹, moving the atoms mostly perpendicular to c, with 94% of its kinetic energy on Ba; and the lowest mode of the waves that double the cell, at the zone-boundary point q = (0, 0, 1), is 34 cm⁻¹, moving the atoms mostly perpendicular to c, with 92% of its kinetic energy on Ba. Under 40 cm⁻¹ the fit can be off by tens of cm⁻¹, and can hide a weak instability.", "At 600 K its phonons are strongly damped. Heat then also shifts their frequencies, which is left out, and can change the value by a third or more.", "A separate calculation of its harmonic spectrum, by frozen waves, found no imaginary mode at its own wavevectors.", "The remaining notes are on the crystal's structure and ground state.", "At its size, the gap in r²SCAN is typically 20 to 40% too narrow, by our tests, and can be under half the real one."]}, "run_times": {"this_property": ["Drawing of randomly displaced supercells: 1 s on 4 vCPUs (AMD EPYC).", "r²SCAN single point, 102 runs: from 12 s (20 atoms, 12 k-points) to 31 s (30 atoms, 12 k-points) on 4 vCPUs (AMD EPYC), summing to 34 min.", "r²SCAN single point, 4 runs (30 atoms): from 18 s (3×3×3 k-mesh) to 21 s (36 k-points) on 16 vCPUs (AMD EPYC), summing to 77 s.", "r²SCAN DFPT permittivity and Born charges with their ground state (5 atoms, 400 k-points, further k-points of its own for the field's response): 16 s on 16 vCPUs (AMD EPYC).", "phono3py and FourPhonon, phonon Boltzmann transport with three-phonon scattering and randomly sampled four-phonon processes, after a fit of force constants to given forces (5 atoms, 2,890 three-phonon q-points): 2.9 min on 16 vCPUs (AMD EPYC).", "Together these used 3.4 vCPU-hours."]}}